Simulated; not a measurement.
{"material": "amorphous Al₃₈B₃₇Si₂₅ oxide", "nominal_atomic_percent": {"Al": 14.48, "B": 14.1, "O": 61.9, "Si": 9.52}, "how_its_cells_were_made": "The learned potential PET-MAD-S 1.6 cooled 6 melts of about 98 atoms (starting temperature 4200 to 4500 K) at 110 to 120 K/ps, with its pressure corrected to DFT's, to 45% of their starting temperature, and then to 300 K in a few ps. VASP, in r²SCAN+rVV10 without spin, then relaxed each glass's atoms and volume at 0 K. Springs kept the hot anions from pairing. So fast a quench leaves more disorder than a real glass has, and the composition may really crystallise or unmix.", "cell": "Number 3 of 6. One cell's values scatter about the glass's.", "atoms_in_the_cell": {"Al": 14, "B": 14, "O": 60, "Si": 9}, "structure": {"method": "A learned potential's quench, last relaxed in r²SCAN+rVV10 by our DFT code.", "cubic_cell_side_angstrom": 10.58, "positions_angstrom": {"Al": [[6.48, 5.98, 6.08], [5.54, 4.23, 3.51], [0.74, 9.13, 7.57], [1.24, 7.58, 9.83], [0.56, 5.61, 1.24], [5.87, 0.24, 7.35], [4.2, 6.52, 10.52], [6.19, 7.44, 2.12], [0.87, 3.6, 6.09], [4.12, 8.92, 0.26], [2.17, 2.35, 8.55], [2.61, 0.86, 6.06], [4.81, 3.88, 9.64], [10.21, 6.51, 4.48]], "B": [[8.83, 4.43, 6.14], [4.35, 2.37, 1.65], [8.61, 0.63, 8.8], [3.8, 5.73, 5.04], [1.96, 4.8, 9.68], [1.91, 9.68, 2.38], [7.86, 0.36, 5.18], [8.37, 8.98, 7.93], [3.28, 0.77, 3.34], [4.6, 2.37, 7.33], [5.11, 1.02, 10.11], [8.87, 4.02, 1.63], [6.69, 3.48, 7.64], [9.03, 2.42, 7.56]], "O": [[9.47, 5.15, 5.24], [3.16, 5.35, 3.9], [5.31, 9.21, 7.47], [3.12, 1.43, 4.49], [2.21, 9.87, 1.03], [0.14, 7.42, 0.96], [1.52, 7.51, 7.96], [3.78, 1.25, 2.15], [7.53, 7.98, 8.26], [0.05, 0.71, 0.74], [0.7, 7.28, 5.57], [7.54, 4.6, 6.55], [8.15, 1.2, 2.08], [1.71, 10.1, 6.6], [5.37, 5.17, 0.26], [8.37, 0.67, 10.13], [6.73, 0.52, 5.85], [3.84, 2.98, 8.33], [5.68, 1.15, 8.91], [7.74, 2.53, 7.84], [9.26, 7.7, 3.42], [7.53, 7.12, 5.27], [4.85, 10.45, 0.15], [9.65, 3.36, 6.69], [9.65, 1.36, 8.17], [5.59, 6.56, 7.39], [8.99, 9.41, 1.41], [1.88, 4.49, 1.74], [9.2, 3.37, 2.8], [3.34, 5.09, 9.71], [4.61, 7.68, 1.46], [5.67, 2.96, 6.77], [6.2, 5.65, 2.65], [4.54, 3.49, 2.32], [8.6, 1.42, 4.64], [2.12, 0.94, 9.54], [2.86, 7.74, 10.38], [9.68, 4.81, 0.96], [3.24, 6.47, 6.02], [9.63, 8.82, 7.54], [1.69, 2.24, 6.84], [4.19, 1.12, 6.88], [1.43, 3.62, 9.41], [0.75, 9.33, 9.5], [6.27, 4.12, 8.76], [6.76, 3.03, 3.75], [1.24, 3.65, 4.41], [7.34, 6.82, 0.9], [6.71, 8.61, 3.23], [0.61, 5.92, 3.15], [5.15, 5.28, 5.03], [7.85, 10.31, 8.07], [1.11, 5.82, 10.07], [0.7, 9.19, 2.78], [1.29, 5.04, 6.94], [4.75, 2.31, 0.23], [8.42, 9.68, 4.94], [2.81, 10.03, 3.31], [5.17, 7.79, 9.65], [7.55, 3.94, 1.14]], "Si": [[1.77, 4.71, 3.32], [10.05, 8.41, 2.07], [7.85, 8.34, 4.29], [8.11, 2.27, 3.34], [5.88, 7.91, 8.19], [1.24, 0.01, 10.46], [1.7, 6.55, 6.62], [6.76, 5.33, 1.08], [9.03, 0.4, 0.99]]}}, "density": {"method": "The volume that VASP's r²SCAN+rVV10 gave after the learned potential's quench.", "known_error": "It was 4% from the measured density (root mean square) in 45 oxide glasses and dense films.", "g_per_cm3": 2.44}, "thermal_conductivity": {"method": "Calculated by the harmonic theory of Allen and Feldman, in r²SCAN+rVV10 without spin, by our plane-wave PAW DFT code. That relaxed the cell's atoms again at its volume, to 0.003 eV/Å, and found its force constants by perturbation theory, at 500 eV and Γ. They were interpolated to 4×4×4 wavevectors, with the long-ranged forces of the Born charges. A mode's diffusivity sums its couplings to the others by the heat flux, and we gave that sum's delta function a Gaussian's standard deviation of 1.7 meV, which is four spacings of the lower half of the modes. The modes have Bose–Einstein statistics, and the structure is frozen at every temperature. Anharmonicity, the long free paths of sound waves, any electrons' heat and a film's interfaces are left out.", "known_error": "It usually reads low, and it failed its check on films. For about 55 bulk oxide glasses at room temperature, it gave a median 0.8 of the measured value, and 0.65 to 1.1 for eight in ten. About a quarter of those were measured as diffusivities, which we multiplied by our own heat capacities. For 19 oxide and nitride films the median was 0.8 too, but that range was 0.5 to 1.6, and it predicted the changes between one laboratory's films no better than assuming none. In–Zn and In–Ga–Zn oxides read 0.45 to 0.75, and no oxide of Hf or Zr could be checked. Other temperatures are nearly unchecked, and the cold values can be much lower still, as Si₃N₄'s was at 100 K.", "at_300_k_w_per_m_k": 0.897, "along_x_y_and_z_at_300_k_w_per_m_k": [0.824, 0.985, 0.883], "by_temperature_w_per_m_k": {"100 K": 0.412, "150 K": 0.592, "200 K": 0.725, "250 K": 0.823, "300 K": 0.897, "400 K": 0.998, "500 K": 1.06, "600 K": 1.1}}, "dielectric_response": {"method": "Perturbation theory in r²SCAN+rVV10 by our DFT code, on a shifted 2×2×2 mesh, with the ions' part from the harmonic modes at Γ. One soft mode can dominate that part in a cell.", "known_error": "These weren't themselves checked against measurements. In 356 oxide cells both constants were a median 2% above those of a method in VASP, whose static constant erred by about 25% against measured oxides. That one was 1.6 to 1.8 times too high for five of nine films with much La or Zr, and only 0.4 to 0.6 of the four highest measured constants, those of Nb₂O₅, SrTa₂O₆, LaLuO₃ and a bismuth borate.", "electronic_dielectric_constant": 2.4, "static_dielectric_constant": 5.63, "mean_born_charges_e": {"Al": 2.78, "B": 2.23, "O": -1.64, "Si": 3.14}}, "run_times": ["r²SCAN+rVV10 relaxation, perturbation theory with a field and Allen–Feldman sums in our DFT code (97 atoms): 366 s on 16 vCPUs (AMD EPYC)."]}